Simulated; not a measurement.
{"formula": "InSiTe", "space_group": "R-3m", "property": "band gap under pressure", "method": {"name": "r²SCAN+rVV10, from cells of slightly less and more volume with the shape and atoms relaxed, at 0 K", "program": "dft", "known_error": "In our tests of r²SCAN on nine mostly stiff crystals without moments, the gap's dE/d ln V was on average 1.0 eV from the measured one and its dE/dP 7 meV per GPa, though a soft crystal's error per GPa can be many times that."}, "notes": ["Its molecules, chains or layers are only weakly bound to one another, so the modulus, and any slope per GPa, is rough.", "The slopes leave out spin–orbit coupling, which can change them.", "The remaining notes are on the crystal's structure and ground state.", "Without spin–orbit coupling, a narrow gap in r²SCAN+rVV10 of a compound of Sb, Te, Hg or Tl can be too wide as well as too narrow.", "With spin–orbit coupling a gap in r²SCAN+rVV10 is usually too narrow, so it needn't be nearer the real one than the gap without."], "caution": "Some of these results are doubtful; see the notes after them.", "values": {"gap_slope_with_pressure_meV_per_GPa": 21.1, "gap_slope_with_log_volume_eV": -0.61, "least_direct_gap_slope_with_log_volume_eV": -0.61, "hydrostatic_bulk_modulus_GPa": 29.0}, "structure": {"cell": {"a": 4.104, "c": 36.788}, "sites": [["In", "6c", 0, 0, 0.2463], ["Si", "6c", 0, 0, 0.1761], ["Te", "6c", 0, 0, 0.3799]], "relaxed_in": "r²SCAN+rVV10", "starting_structure": "a guess, made by putting other elements into a structure that a learned potential had relaxed, and scaling its cell"}, "ground_state": {"method": "r²SCAN+rVV10", "program": "dft", "energy_above_hull_meV_per_atom": 100, "band_gap_eV": 0.61, "band_gap_with_spin_orbit_eV": 0.5, "magnetic_order": "none"}, "notes_on_the_results": {"notes": ["With 2% less and more volume (steps of 0.02 in ln V), and the shape and atoms relaxed, the pressure changes by +0.65 and −0.51 GPa, which is a bulk modulus of 29.0 GPa. Each 1% of volume changes a by 0.21% and c by 0.58%.", "The r²SCAN+rVV10 gap changes by +9 meV when squeezed and by −16 meV when stretched, so dE/d ln V is −0.61 eV and dE/dP is 21.1 meV per GPa. The two sides differ, so that slope is rough.", "The gap stays direct, so the least direct gap has nearly the same slope.", "A slope of under 1 eV in the volume is within the method's error, so even its sign is unsure.", "The remaining notes are on the crystal's structure and ground state.", "The crystal's relaxation moved far from the starting structure."]}, "run_times": {"this_property": ["r²SCAN+rVV10 relaxation in a fixed cell, 7 runs (6 atoms, 256 k-points): from 6 s (1 step) to 9 s (4 steps) on 16 vCPUs (AMD EPYC), summing to 50 s.", "r²SCAN+rVV10 single point with band energies, 3 runs (6 atoms, 128 k-points, bands at 23 k-points): 7 to 8 s each on 4 vCPUs (AMD EPYC), summing to 22 s.", "Together these used 15 vCPU-minutes."]}}